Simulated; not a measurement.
{"formula": "CsYbInSe3", "space_group": "Cmcm", "property": "magnetic ground state among collinear orders", "method": {"name": "r²SCAN+rVV10", "program": "dft", "known_error": "On compounds of Ce, Yb and the actinides in our tests, it told rightly whether a magnet has a net moment or is an antiferromagnet in 29 of 41, and gave moments to 30 of 43 that have no magnetic order. Its competing phases and elements may have used any of our builds. Put on one zero, their energies agreed within 0.13 meV per atom in nine of ten, but about one magnetic run in fifty ended in another state."}, "notes": ["The moments are spins alone, and a site's is that within a sphere whose radius is about 0.4 of its atom's shortest bond.", "The values with spin–orbit coupling rest on a further run, with no atom moved and the spins started along c. All the others leave it out.", "r²SCAN binds trivalent Yb too weakly, by about 0.6 eV for each Yb atom beyond its usual error, and divalent YbCl₂ by 0.4, in our tests against measurement."], "caution": "Some of these results are doubtful; see the notes after them.", "values": {"magnetic_order": "ferromagnetic", "kind_of_order_is_decided_in_this_method": false, "net_moment_μB_per_formula_unit": 0.12, "magnetisation_T": 0.007, "site_moments_μB": {"Yb": 0.13}, "spin_polarisation_at_fermi_level_percent": -82, "with_spin_orbit": {"net_spin_moment_μB_per_formula_unit": 0.1}, "without_it_on_the_same_k_points": {"net_spin_moment_μB_per_formula_unit": 0.12}, "list_of_orders": [{"order": "parallel spins", "energy_meV_per_magnetic_atom": 0}, {"order": "no moments", "energy_meV_per_magnetic_atom": 6.4}]}, "structure": {"cell": {"a": 4.326, "b": 15.955, "c": 11.176}, "sites": [["Cs", "4c", 0, 0.2567, 0.25], ["Yb", "4a", 0, 0, 0], ["In", "4c", 0, 0.5388, 0.25], ["Se", "4c", 0, 0.9401, 0.25], ["Se", "8f", 0, 0.3788, 0.5538]], "relaxed_in": "r²SCAN+rVV10", "starting_structure": "a calculated one from the Open Quantum Materials Database"}, "ground_state": {"method": "r²SCAN+rVV10", "program": "dft", "energy_above_hull_meV_per_atom": 55}, "notes_on_the_results": {"notes": ["By their coarse meshes of k-points, the list's energies can be several meV off.", "The polarisation is averaged over about 0.1 eV, and is negative since it favours the minority spin.", "The magnetic order is undecided, since no order with opposed spins was tried. The values are for parallel spins. The pairs that Se bridges at over 140° are Yb–Se–Yb at 5.59 Å (142°). DFT often gives a metal weak moments that the real one lacks, so this one's may not be real.", "This is the lowest state found from two collinear starts. The list's distances and energies, per Yb, are from rougher runs with fewer k-points, on the structure relaxed from parallel spins. With the full k-points, and relaxed only where that promised a gain, the best other state lies 8.0 meV per Yb higher.", "r²SCAN puts ytterbium's filled 4f states too high, which often closes a gap, and then makes its magnetic order and spin polarisation unreliable. In that functional the crystal's electrons nearly fill whole bands, so the real one may well be a semiconductor.", "Spin–orbit coupling takes the ground state's density of states at the Fermi level from 0.54 to 1.75 per eV per atom. So large a change may come from a sharp peak, and is then unreliable.", "Its moment on Yb probably comes from its 4f states lying too high, since divalent Yb has none."]}}